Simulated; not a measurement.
{"formula": "TiNiPdIn", "space_group": "F-43m", "property": "relaxed structure and formation energy", "method": {"name": "r²SCAN", "program": "dft", "known_error": "On alloys and other crystals with few anions or none in our tests, it missed measured formation enthalpies by 0.05 eV per atom and volumes by 1.5% on average. Its competing phases and elements may have used any of our builds. Put on one zero, their energies agreed within 0.13 meV per atom in nine of ten, but about one magnetic run in fifty ended in another state."}, "notes": ["A learned potential took the relaxation's first steps, and DFT finished it. No distortion of lower symmetry was looked for, except any that an order of spins or orbitals brings, so the crystal may be unstable against one.", "The hull is built from a list of measured and predicted phases of these elements, in the same method. Most of those were relaxed by a learned potential and then loosely by DFT, which in a few left the potential's cell as it was.", "In our tests the cohesive energies of 22 transition metals missed by 0.4 eV per atom on average, and a compound carries its elements' errors in proportion.", "The states at the Fermi level are averaged over about 0.1 eV.", "Our list of phases has no other structure of this formula, so none was compared."], "structure": {"cell": {"a": 6.251}, "sites": [["Ti", "4a", 0, 0, 0], ["Ni", "4c", 0.25, 0.25, 0.25], ["Pd", "4d", 0.75, 0.75, 0.75], ["In", "4b", 0.5, 0.5, 0.5]], "relaxed_in": "r²SCAN", "before_relaxation": {"source": "a calculated one from the Open Quantum Materials Database", "space_group": "F-43m", "cell": {"a": 6.301}, "sites": [["Ti", "4a", 0, 0, 0], ["Ni", "4c", 0.25, 0.25, 0.25], ["Pd", "4d", 0.75, 0.75, 0.75], ["In", "4b", 0.5, 0.5, 0.5]]}}, "values": {"formation_energy_eV_per_atom": -0.459, "energy_above_hull_meV_per_atom": 72, "cohesive_energy_eV_per_atom": 4.42, "band_gap_eV": 0.0, "states_at_fermi_level_per_eV_per_atom": 0.86, "unenhanced_sommerfeld_coefficient_mJ_per_K2_per_mol_of_atoms": 2.02, "density_g_per_cm3": 8.91, "volume_Å3_per_atom": 15.27, "magnetic_order": "none", "dimensions_of_bonding": 3, "is_polar": false, "nearest_neighbours_Å": {"Ni–In": 2.71, "Pd–In": 2.71, "Ti–Ni": 2.71}, "neighbours": {"Ti": "4 Ni at 2.71 Å, 4 Pd at 2.71 Å and 6 In at 3.13 Å", "Ni": "4 Ti at 2.71 Å, 4 In at 2.71 Å and 6 Pd at 3.13 Å", "Pd": "4 In at 2.71 Å, 4 Ti at 2.71 Å and 6 Ni at 3.13 Å", "In": "4 Ni at 2.71 Å, 4 Pd at 2.71 Å and 6 Ti at 3.13 Å"}, "lowest_mixture_of_other_formulas": [{"formula": "Pd2TiIn", "space_group": "Fm-3m", "share_of_atoms": 0.364, "formation_energy_eV_per_atom": -0.619, "structure_is_from": "the Materials Project"}, {"formula": "Ti2Ni2In", "space_group": "P4_2/mnm", "share_of_atoms": 0.284, "formation_energy_eV_per_atom": -0.444, "structure_is_from": "the Materials Project"}, {"formula": "TiNi3", "space_group": "P6_3/mmc", "share_of_atoms": 0.182, "formation_energy_eV_per_atom": -0.465, "structure_is_from": "the Materials Project"}, {"formula": "Pd2In3", "space_group": "P-3m1", "share_of_atoms": 0.171, "formation_energy_eV_per_atom": -0.556, "structure_is_from": "the Materials Project"}], "energy_above_that_mixture_meV_per_atom": 72}, "notes_on_the_results": {"notes": ["The formation energy is relative to ω-Ti (lower in r²SCAN than its usual form), ferromagnetic fcc Ni, fcc Pd (ferromagnetic in r²SCAN, unlike the real metal; the moments lower that metal by about 10 meV per Pd atom) and tetragonal In.", "No lower state came from starting with parallel or opposed spins. The first, coarse run had moments, which died in the relaxation."]}, "run_times": {"relaxation_and_ground_state": ["The learned potential PET-OMat, first guess at the structure, which DFT may not use (4 atoms): 7 s on 4 vCPUs (Intel Xeon).", "r²SCAN single point, 12 runs: from 6 s (4 atoms, 5×5×5 k-mesh, spin-polarised) to 20 s (8 atoms, 256 k-points, spin-polarised, light settings) on 4 vCPUs (AMD EPYC), summing to 2.2 min.", "r²SCAN relaxation, 3 runs (4 atoms, 4 steps): from 15 s (9×9×9 k-mesh, spin-polarised) to 20 s (15×15×15 k-mesh) on 4 vCPUs (AMD EPYC), summing to 52 s.", "r²SCAN single point with band energies (4 atoms, 9×9×9 k-mesh, bands at 132 k-points): 12 s on 4 vCPUs (AMD EPYC).", "Together these used 14 vCPU-minutes."]}}